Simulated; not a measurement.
{"formula": "BaPdIn", "space_group": "Pbcm", "property": "Bader charges", "method": {"name": "r²SCAN, with Bader's analysis of the density", "program": "our DFT code", "known_error": "In our tests on over 100 crystals, our DFT code's and VASP's mean charges of an element differed by 0.01 e in the median, and by about 0.3 e at most, in perchlorates, where our DFT code's match a calculation with all the electrons."}, "notes": ["A Bader charge is not an oxidation state: in a salt it's usually smaller, and in an alloy it also counts how the atoms share the space.", "Our own script averages the atoms' charges, and gives any maximum of the density on a bond between two like atoms of a non-metal or metalloid to those atoms.", "Electrons between the atoms, as in an electride, count as an atom's unless the density has a maximum there."], "caution": "The crystal's structure or ground state is in some doubt; see the notes after the results.", "structure": {"cell": {"a": 6.284, "b": 8.246, "c": 6.458}, "sites": [["Ba", "4d", 0.1414, 0.0866, 0.25], ["Pd", "4d", 0.368, 0.4718, 0.25], ["In", "4c", 0.5995, 0.25, 0]], "relaxed_in": "r²SCAN", "starting_structure": "a calculated one, made by putting other elements into a structure from the Materials Project or the Crystallography Open Database and relaxing it with the learned potential PET-OMat"}, "values": {"mean_charges_e": {"Ba": 1.14, "Pd": -1.04, "In": -0.1}, "mean_basin_volumes_Å3": {"Ba": 29.3, "Pd": 27.2, "In": 27.1}}, "ground_state": {"method": "r²SCAN", "program": "our DFT code", "energy_above_hull_meV_per_atom": 37, "magnetic_order": "none"}, "notes_on_the_results": {"notes": ["The remaining notes are on the crystal's structure and ground state.", "The crystal lies 37 meV per atom above another structure of this formula, one from Alexandria in space group C2/m."]}, "run_times": {"this_property": ["Our DFT code, r²SCAN single point with Bader charges (12 atoms, 240 k-points): 1.7 min on 4 vCPUs (Intel Xeon)."]}}